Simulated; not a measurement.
{"formula": "ZrNi4Sn", "space_group": "F-43m", "property": "vacancy", "of": {"defect": "Ni vacancy", "charge": 0}, "method": {"name": "r²SCAN supercell, relaxed in a fixed cell", "program": "dft", "known_error": "In 25 pure metals the vacancy's energy was 0.3 eV from the measured one on average and up to 1.1 eV off; no alloy or metallic compound was checked, and of magnetic compounds only two oxides, whose O vacancies were 0.3 and 0.9 eV too high."}, "notes": ["It is in a ferromagnetic supercell of 48 atoms that repeats every 9.7 Å.", "In the compound the chemical potential of Ni is at most its element's, and wherever it is lower, the vacancy costs less by as much.", "The values leave out spin–orbit coupling."], "caution": "The crystal's structure or ground state is in some doubt; see the notes after the results.", "values": {"formation_energy_with_its_atom_put_in_its_element_eV": 1.55, "the_same_with_no_atom_moved_eV": 1.62, "element_as": "ferromagnetic fcc Ni (space group Fm-3m)", "change_of_net_moment_muB": 0.0}, "structure": {"cell": {"a": 6.87}, "sites": [["Zr", "4a", 0, 0, 0], ["Ni", "16e", 0.6252, 0.6252, 0.6252], ["Sn", "4c", 0.25, 0.25, 0.25]], "relaxed_in": "r²SCAN", "starting_structure": "a calculated one from the Materials Project"}, "ground_state": {"method": "r²SCAN", "program": "dft", "energy_above_hull_meV_per_atom": 29, "magnetic_order": "ferromagnetic"}, "notes_on_the_results": {"notes": ["Relaxing moves the nearest atoms: 6 Ni by 0.06 Å inwards on average; 3 Zr by 0.02 Å outwards; 3 Sn by 0.02 Å inwards.", "A learned potential (PET-OMat) gave DFT its first guess, and found no other low minimum by pushing the atoms around this vacancy.", "The remaining notes are on the crystal's structure and ground state.", "DFT often gives a metal weak moments that the real one lacks, so this one's may not be real."]}, "run_times": {"this_property": ["The learned potential PET-OMat, relaxations of a supercell with a vacancy (47 atoms, 1 defect position): 32 s on 16 vCPUs (AMD EPYC).", "r²SCAN relaxation in a fixed cell, 2 runs (3×3×3 k-mesh, spin-polarised, 4 steps): 3.1 min (48 atoms) and 3.5 min (47 atoms) on 4 vCPUs (Intel Xeon 6975P-C).", "r²SCAN single point, 4 runs (spin-polarised): from 11 s (6 atoms, 6×6×6 k-mesh) to 11 min (47 atoms, 6×6×6 k-mesh) on 4 vCPUs, summing to 14 min.", "Together these used 92 vCPU-minutes.", "Its runs, timed or not, include those on the perfect crystal, but not any shared ones behind its element's energy."]}}